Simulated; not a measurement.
{"formula": "Tl5Zr2F13", "space_group": "C2/m", "property": "electric field gradients and quadrupole couplings", "method": {"name": "r²SCAN", "program": "dft", "known_error": "In our tests on 74 crystals, 83 quadrupole couplings of various elements lay typically 10% from the measured ones, and within 25% four times in five, though small ones can be far off."}, "notes": ["The gradients are for atoms at rest. Vzz is the tensor's principal value of largest size. A coupling is the size of eQVzz/h, for the isotope's tabulated quadrupole moment Q (Stone, IAEA, INDC(NDS)-0833, 2021). A site's number counts its element's sites in the structure's order.", "Spin–orbit coupling is left out, which can move the gradients at and beside Tl. In our tests it moved some heavy elements' by next to nothing, and Bi's in Bi₂Se₃ by over half.", "We haven't compared a gradient at Tl1, Tl2 and Tl3 with measurement, so the known error doesn't cover it.", "The remaining notes are on the crystal's structure and ground state.", "The gap of a halide in r²SCAN is typically 25 to 35% too narrow, by our tests.", "With spin–orbit coupling a gap in r²SCAN is usually too narrow, so it needn't be nearer the real one than the gap without."], "caution": "Some of these results are doubtful; see the notes after them.", "structure": {"cell": {"a": 13.011, "b": 6.543, "c": 8.828, "beta": 95.86}, "sites": [["Tl", "2a", 0, 0, 0], ["Tl", "4i", 0.1483, 0, 0.4246], ["Tl", "4i", 0.2805, 0, 0.8374], ["Zr", "4i", 0.4249, 0, 0.2676], ["F", "2d", 0, 0.5, 0.5], ["F", "8j", 0.0424, 0.2957, 0.2479], ["F", "8j", 0.1345, 0.31, 0.9085], ["F", "8j", 0.1683, 0.3007, 0.6282]], "relaxed_in": "r²SCAN", "starting_structure": "a calculated one from the Open Quantum Materials Database"}, "values": {"sites": {"Tl1": {"Vzz_1e21_V_per_m2": 7.81, "asymmetry": 0.95}, "Tl2": {"Vzz_1e21_V_per_m2": -7.37, "asymmetry": 0.88}, "Tl3": {"Vzz_1e21_V_per_m2": -4.63, "asymmetry": 0.32}, "Zr": {"Vzz_1e21_V_per_m2": -4.47, "asymmetry": 0.96, "Vzz_axis": "along b", "isotope": "91Zr", "quadrupole_coupling_size_MHz": 19.0, "highest_NQR_line_MHz": 5.06}, "F1": {"Vzz_1e21_V_per_m2": 9.54, "asymmetry": 0.18}, "F2": {"Vzz_1e21_V_per_m2": 4.11, "asymmetry": 0.75}, "F3": {"Vzz_1e21_V_per_m2": 5.0, "asymmetry": 0.27}, "F4": {"Vzz_1e21_V_per_m2": -4.24, "asymmetry": 0.98}}}, "ground_state": {"method": "r²SCAN", "program": "dft", "energy_above_hull_meV_per_atom": 13, "magnetic_order": "none"}, "notes_on_the_results": {"notes": ["Where the asymmetry is near 1, Vzz's sign and axis say little."]}, "run_times": {"this_property": ["r²SCAN single point with electric field gradients (20 atoms, 120 k-points): 10 s on 16 vCPUs (Intel Xeon)."]}}